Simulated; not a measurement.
{"formula": "Sc2Mg3Co2", "space_group": "Cmmm", "property": "magnetic ordering temperature, exchange couplings and magnons", "method": {"name": "r²SCAN linear response, with a classical Monte Carlo", "program": "The DFT code and UppASD 6.0.2"}, "notes": ["The spins are turned slightly, with all the electrons free to relax, and the energy is mapped on E = −Σ J e·e over pairs of unit vectors, so a positive J favours parallel spins.", "The Curie–Weiss temperature is much rougher than an ordering temperature, and can have the wrong sign where couplings compete.", "A coupling's neighbours are the number of such pairs that an atom of its first site has, on average.", "The remaining notes are on the crystal's structure and ground state.", "r²SCAN puts the magnetic metals Cr, Fe and Co too low in energy beside many of their compounds, so one that has been made can seem unstable, most of all where that element is among its competing phases.", "r²SCAN can give a metal moments that are too large, or that the real one lacks, and can choose the wrong order."], "caution": "Some of these results are doubtful; see the notes after them.", "values": {"neel_temperature_K": 505, "mean_field_temperature_K": 766, "curie_weiss_temperature_K": 704, "model_keeps_the_order": true, "magnon_bandwidth_meV": 953, "fastest_magnon_speed_km_per_s": null, "mean_spins_with_what_they_induce_μB": {"Co": 0.8}, "chief_couplings": [{"pair": "Co–Co", "distance_Å": 2.35, "neighbours": 2, "spins": "parallel", "J_meV": 44.5}, {"pair": "Co–Co", "distance_Å": 3.45, "neighbours": 2, "spins": "parallel", "J_meV": 42.3}, {"pair": "Co–Co", "distance_Å": 3.66, "neighbours": 2, "spins": "parallel", "J_meV": 12.8}, {"pair": "Co–Co", "distance_Å": 4.17, "neighbours": 4, "spins": "parallel", "J_meV": -8.6}, {"pair": "Co–Co", "distance_Å": 5.69, "neighbours": 2, "spins": "parallel", "J_meV": 6.4}, {"pair": "Co–Co", "distance_Å": 6.89, "neighbours": 2, "spins": "parallel", "J_meV": 9.8}, {"pair": "Co–Co", "distance_Å": 9.27, "neighbours": 1, "spins": "opposed", "J_meV": -4.4}, {"pair": "Co–Co", "distance_Å": 9.27, "neighbours": 2, "spins": "parallel", "J_meV": 0.7}]}, "structure": {"cell": {"a": 3.662, "b": 21.476, "c": 3.447}, "sites": [["Sc", "4i", 0, 0.179, 0], ["Mg", "2a", 0, 0, 0], ["Mg", "4j", 0, 0.415, 0.5], ["Co", "4j", 0, 0.2841, 0.5]], "relaxed_in": "r²SCAN", "starting_structure": "a guess, made by putting other elements into a structure that a learned potential had relaxed, and scaling its cell"}, "ground_state": {"method": "r²SCAN", "program": "dft", "energy_above_hull_meV_per_atom": 52, "magnetic_order": "antiferromagnetic", "kind_of_order_is_decided_in_this_method": false}, "notes_on_the_results": {"notes": ["In this calculation it is a metal. The moment on Sc (0.31 μB) counts as induced, and not as a spin. Induced moments are by Hirshfeld's partitioning.", "All of one atom's couplings add up to: Co +198 meV. In such a sum each counts as positive where it favours this order. The model fades them out between 12 and 24 Å, and each sum is of the faded ones, though the chief couplings are given whole. In the model, parallel spins lie 7.9 meV per spin above this order, with the structure held.", "In the model this order is stable against every small turn, so no spiral, canting or other order lies lower.", "Moments this small change their size as they turn, which the model leaves out, so the temperatures may be wrong by a factor of two or more.", "The magnons are from linear spin-wave theory without anisotropy. The higher magnons would be broadened by the electrons' spin flips. The model holds these small moments at a fixed size, so its magnons may be far off.", "The response is on a k-mesh of 392 points, with a smearing of 0.1 eV.", "A metal's distant couplings converge slowly. In our test on 142 metals of up to 16 atoms, by the force theorem, a k-mesh 1.5 times as fine, with the couplings faded out by 36 Å, changed the mean-field temperature by a median 1%. It changed those stiffnesses and magnon speeds that we would give as values by a median 3%, and one in ten by over 14%, and it reversed the order's stability against small turns in 9 of the metals.", "With all its spins parallel, the crystal lies 3.7 meV per spin above this order in r²SCAN, which is far less than in the model. The long magnons' speed rests on that energy, so the model's, 36 km/s, isn't given as a value.", "The remaining notes are on the crystal's structure and ground state.", "The magnetic order is undecided, since the lowest states are too close to rank with confidence."]}, "run_times": {"this_property": ["r²SCAN single point (14 atoms, 60 k-points, spin-polarised, light settings): 10 s on 4 vCPUs (AMD EPYC).", "r²SCAN single point with exchange couplings (14 atoms, 392 k-points, spin-polarised): 13 min on 16 vCPUs (Intel Xeon).", "UppASD, classical Heisenberg Monte Carlo temperature scan with the model's ground state and spin waves (4 spins and 1,684 couplings per cell, supercells of some thousands of spins): 13 min on 2 vCPUs (AMD EPYC).", "Together these used 4.0 vCPU-hours."]}}